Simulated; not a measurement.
{"formula": "Sr2IrZn", "space_group": "R3m", "property": "relaxed structure and formation energy", "method": {"name": "r²SCAN+rVV10", "program": "our DFT code", "known_error": "On layered crystals in our tests, it missed measured formation enthalpies by 0.08 eV per atom and volumes by 1.9% on average. Its competing phases and elements may have used one too. Put on one zero, their energies agreed within 0.13 meV per atom in nine of ten, but about one magnetic run in fifty ended in another state."}, "notes": ["A learned potential took the relaxation's first steps, and DFT finished it. No distortion of lower symmetry was looked for, except any that an order of spins or orbitals brings, so the crystal may be unstable against one.", "The values with spin–orbit coupling rest on a further run, with no atom moved. All the others leave it out. In our tests on six compounds, our DFT code and VASP differed by 0.01 eV per atom on average in the coupling's effect on the formation energy.", "The hull is built from a list of measured and predicted phases of these elements, in the same method. Most of those were relaxed by a learned potential and then loosely by DFT, which in a few left the potential's cell as it was.", "In our tests the cohesive energies of 22 transition metals missed by 0.4 eV per atom on average, and a compound carries its elements' errors in proportion.", "The states at the Fermi level are averaged over about 0.1 eV.", "A label such as Sr1 counts that element's sites, in the structure's order.", "Our list of phases has no other structure of this formula, so none was compared."], "structure": {"cell": {"a": 4.321, "c": 23.703}, "sites": [["Sr", "3a", 0, 0, 0], ["Sr", "3a", 0, 0, 0.1671], ["Ir", "3a", 0, 0, 0.4168], ["Zn", "3a", 0, 0, 0.7503]], "relaxed_in": "r²SCAN+rVV10", "before_relaxation": {"source": "a calculated one from the Open Quantum Materials Database", "space_group": "R3m", "cell": {"a": 4.39, "c": 23.57}, "sites": [["Sr", "3a", 0, 0, 0], ["Sr", "3a", 0, 0, 0.166], ["Ir", "3a", 0, 0, 0.4161], ["Zn", "3a", 0, 0, 0.7497]]}}, "values": {"formation_energy_eV_per_atom": -0.304, "energy_above_hull_meV_per_atom": 0, "cohesive_energy_eV_per_atom": 3.6, "band_gap_eV": 0.0, "states_at_fermi_level_per_eV_per_atom": 0.83, "unenhanced_sommerfeld_coefficient_mJ_per_K2_per_mol_of_atoms": 1.95, "density_g_per_cm3": 5.62, "volume_Å3_per_atom": 31.95, "magnetic_order": "none", "formation_energy_with_spin_orbit_eV_per_atom": -0.284, "band_gap_with_spin_orbit_eV": 0.0, "states_at_fermi_level_with_spin_orbit_per_eV_per_atom": 0.83, "dimensions_of_bonding": 2, "is_polar": true, "nearest_neighbours_Å": {"Ir–Zn": 2.5, "Sr–Ir": 3.18, "Sr–Zn": 3.18}, "neighbours": {"Sr1": "3 Ir at 3.18 Å and 3 Zn at 3.19 Å", "Sr2": "3 Zn at 3.18 Å and 3 Ir at 3.19 Å", "Ir": "3 Zn at 2.50 Å and 6 Sr (3 at 3.18 and 3 at 3.19 Å)", "Zn": "3 Ir at 2.50 Å and 6 Sr (3 at 3.18 and 3 at 3.19 Å)"}, "shortest_distances_of_other_pairs_Å": {"Sr–Sr": 3.96}, "lowest_mixture_of_other_formulas": [{"formula": "Sr3IrZn2", "space_group": "Pnma", "share_of_atoms": 0.611, "formation_energy_eV_per_atom": -0.276, "structure_is_from": "Alexandria"}, {"formula": "Sr3Ir3Zn", "space_group": "Cmcm", "share_of_atoms": 0.324, "formation_energy_eV_per_atom": -0.328, "structure_is_from": "Alexandria"}, {"formula": "Sr6Ir", "space_group": "Pnma", "share_of_atoms": 0.065, "formation_energy_eV_per_atom": -0.128, "structure_is_from": "Alexandria"}], "energy_above_that_mixture_meV_per_atom": -20}, "notes_on_the_results": {"notes": ["The strongest bonds, judged by their lengths, form layers, and the shortest contact between those is Sr–Sr at 4.66 Å.", "The formation energy is relative to fcc Sr (ferromagnetic in r²SCAN+rVV10, unlike the real metal; the moments lower that metal by about 8 meV per Sr atom), fcc Ir and hcp Zn.", "The relaxed crystal is itself among the listed phases, one from OQMD.", "No lower state came from starting with parallel spins."]}, "run_times": {"relaxation_and_ground_state": ["The learned potential PET-MAD, first guess at the structure, which DFT may not use (4 atoms): 14 s on 4 vCPUs (AMD EPYC).", "Our DFT code, r²SCAN+rVV10 single point, 4 runs (4 atoms): from 7 s (256 k-points, light settings) to 14 s (81 k-points, spin-polarised) on 4 vCPUs (AMD EPYC), summing to 46 s.", "Our DFT code, r²SCAN+rVV10 relaxation (4 atoms, 338 k-points, 5 steps): 19 s on 4 vCPUs (AMD EPYC).", "Our DFT code, r²SCAN+rVV10 relaxation (4 atoms, 2,025 k-points, 5 steps): 24 s on 16 vCPUs (AMD EPYC).", "Our DFT code, r²SCAN+rVV10 single point with band energies (4 atoms, 392 k-points, bands at 180 k-points): 24 s on 4 vCPUs (AMD EPYC).", "Our DFT code, r²SCAN+rVV10 single point with density of states (4 atoms, 1,323 k-points): 11 s on 16 vCPUs (AMD EPYC).", "Our DFT code, r²SCAN+rVV10+SOC single point with density of states (4 atoms, 1,323 k-points): 29 s on 16 vCPUs (AMD EPYC).", "Together these used 24 vCPU-minutes."]}}